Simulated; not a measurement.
{"formula": "Fe3Sn2Ge", "space_group": "P6/mmm", "property": "relaxed structure and formation energy", "method": {"name": "r²SCAN", "program": "dft", "known_error": "On magnetic metals in our tests, it missed measured formation enthalpies by 0.08 eV per atom and volumes by 2% on average. Its competing phases and elements may have used one too. Put on one zero, their energies agreed within 0.13 meV per atom in nine of ten, but about one magnetic run in fifty ended in another state."}, "notes": ["A learned potential took the relaxation's first steps, and DFT finished it. No distortion of lower symmetry was looked for, except any that an order of spins or orbitals brings, so the crystal may be unstable against one.", "The values with spin–orbit coupling rest on a further run, with no atom moved and the spins started along c. All the others leave it out.", "The hull is built from a list of measured and predicted phases of these elements, in the same method. Most of those were relaxed by a learned potential and then loosely by DFT, which in a few left the potential's cell as it was.", "In our tests the cohesive energies of 22 transition metals missed by 0.4 eV per atom on average, and a compound carries its elements' errors in proportion.", "The states at the Fermi level are averaged over about 0.1 eV.", "Our list of phases has no other structure of this formula, so none was compared.", "r²SCAN puts the magnetic metals Cr, Fe and Co too low in energy beside many of their compounds, so one that has been made can seem unstable, most of all where that element is among its competing phases. In our tests, the formation energies of CoSb, Co₂P, Zr₂Co, HfCo₂, FeGe, FeSi and Cr₃Si lay about 0.1 to 0.2 eV per atom above measured ones, but those of Pt's alloys with Cr or Fe (CrPt₃, FePt, FePt₃ and Fe₃Pt) lay about as far below. r²SCAN puts grey tin, the reference for Sn, about 0.1 eV per atom too far below white tin, the metal (against the real difference in Mehl et al., arXiv:2010.07168). So a metal's formation energy can be about 0.1 eV too high for each Sn atom, as our fit to measured intermetallics also finds, with a wide scatter. That changes its energy above the hull only where elemental Sn is a competing phase.", "r²SCAN can give a metal moments that are too large, or that the real one lacks, and can choose the wrong order."], "structure": {"cell": {"a": 5.122, "c": 4.573}, "sites": [["Fe", "3f", 0.5, 0, 0], ["Sn", "2d", "1/3", "2/3", 0.5], ["Ge", "1a", 0, 0, 0]], "relaxed_in": "r²SCAN", "before_relaxation": {"source": "a calculated one from the Open Quantum Materials Database", "space_group": "P6/mmm", "cell": {"a": 5.104, "c": 4.539}, "sites": [["Fe", "3f", 0.5, 0, 0], ["Sn", "2d", "1/3", "2/3", 0.5], ["Ge", "1a", 0, 0, 0]]}}, "values": {"formation_energy_eV_per_atom": 0.067, "energy_above_hull_meV_per_atom": 117, "cohesive_energy_eV_per_atom": 4.0, "band_gap_eV": 0.0, "states_at_fermi_level_per_eV_per_atom": 0.45, "unenhanced_sommerfeld_coefficient_mJ_per_K2_per_mol_of_atoms": 1.05, "density_g_per_cm3": 7.63, "volume_Å3_per_atom": 17.31, "magnetic_order": "ferromagnetic", "kind_of_order_is_decided_in_this_method": true, "net_moment_μB_per_formula_unit": 7.15, "formation_energy_with_spin_orbit_eV_per_atom": 0.067, "band_gap_with_spin_orbit_eV": 0.0, "states_at_fermi_level_with_spin_orbit_per_eV_per_atom": 0.44, "dimensions_of_bonding": 3, "is_polar": false, "nearest_neighbours_Å": {"Fe–Fe": 2.56, "Fe–Ge": 2.56, "Fe–Sn": 2.72}, "neighbours": {"Fe": "4 Fe at 2.56 Å, 2 Ge at 2.56 Å and 4 Sn at 2.72 Å", "Sn": "6 Fe at 2.72 Å and 3 Sn at 2.96 Å", "Ge": "6 Fe at 2.56 Å"}, "shortest_distances_of_other_pairs_Å": {"Sn–Ge": 3.74}, "lowest_mixture_of_other_formulas": [{"formula": "Fe3Ge", "space_group": "Pm-3m", "share_of_atoms": 0.667, "formation_energy_eV_per_atom": -0.075, "structure_is_from": "the Materials Project"}, {"formula": "Sn", "share_of_atoms": 0.333}], "energy_above_that_mixture_meV_per_atom": 117}, "notes_on_the_results": {"notes": ["The formation energy is relative to ferromagnetic bcc Fe, grey Sn and diamond Ge."]}, "run_times": {"relaxation_and_ground_state": ["The learned potential PET-OMat, first guess at the structure, which DFT may not use (6 atoms): 8 s on 4 vCPUs (Intel Xeon).", "r²SCAN single point, 9 runs: from 8 s (6 atoms, 5×5×5 k-mesh, spin-polarised) to 27 s (6 atoms, 1,200 k-points, spin-polarised) on 4 vCPUs (AMD EPYC), summing to 2.3 min.", "r²SCAN single point, 8 runs (spin-polarised): from 10 s (12 atoms, 320 k-points, light settings) to 33 s (24 atoms, 300 k-points) on 16 vCPUs (AMD EPYC), summing to 2.1 min.", "r²SCAN relaxation, 7 runs (spin-polarised): from 10 s (6 atoms, 8×8×8 k-mesh, 6 steps) to 30 s (12 atoms, 256 k-points, 7 steps) on 16 vCPUs (AMD EPYC), summing to 2.2 min.", "r²SCAN single point with band energies (6 atoms, 1,200 k-points, bands at 188 k-points, spin-polarised): 16 s on 16 vCPUs (AMD EPYC).", "r²SCAN single point with density of states (6 atoms, 252 k-points, 2,016-point k-mesh for the density of states, spin-polarised): 24 s on 4 vCPUs (AMD EPYC).", "r²SCAN+SOC single point with density of states (6 atoms, 252 k-points, 2,016-point k-mesh for the density of states): 53 s on 16 vCPUs (AMD EPYC).", "Together these used 99 vCPU-minutes."]}}